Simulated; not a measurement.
{"material": "amorphous C₇₅H₂₅ at 2.711 g/cm³", "family": "covalent amorphous films", "design": {"base": "C", "second": "H", "second_percent": 25, "third": null, "third_percent": 0, "fourth": null, "fourth_percent": 0, "packing": 93}, "nominal_atomic_percent": {"C": 75.0, "H": 25.0}, "method": "One cell of this glass, which learned potentials quenched from the melt and DFT then relaxed. One cell's values scatter about the glass's. Springs hindered gas molecules from forming while it was hot, and where there is Si they also hinder any O from bonding to C or H. The density is an input. So fast a quench leaves far more dangling bonds than a real film has, and the composition may really crystallise or unmix. VASP then calculated the cells in r²SCAN+rVV10 at one k-point, without spin. A cell counts as relaxed if no force is over 0.15 eV/Å. A learned potential proposes how the ions follow a strain or a field, and directions in which it slides are pinned. That can leave one cell's modulus a fifth too high. The moduli are Voigt's averages, an upper bound. Neighbours are counted within 0.4 Å of the sum of their covalent radii but not across four-membered rings, and their means are over the atoms other than hydrogen. The mean bond length averages each kind of bond's median, and leaves out bonds to hydrogen. The formation energy is from the elements' crystals and molecules, whose runs had their own cutoff and k-meshes, with no correction. The electrons' responses are plain r²SCAN's. The spectrum is of independent electrons on a finer mesh, with the empty bands raised by HSE06's shift. The index is at 633 nm, from ε∞ in a finite field, with that spectrum's dispersion. A defect's absorption can pull a cell's index below √ε∞.", "check_against_measurements": {"summary": "Against measurements on deposited films, at their measured densities, this method's mean error, and its root-mean-square error in a change, were: Young's modulus 15% high and 31% (9 cases, and 4 with no value); index 31% high and 76% (10 cases, and 7 with no value); dielectric constant κ 4% low and 23% (13 cases, and 1 with no value). Over amorphous materials of all sorts, they were 1% high and 2% for 50 bond lengths, and 1% high and 13% for 53 coordination numbers. The index did no better than predicting no change. No formation energy or thermal conductivity was compared.", "properties": {"Young's modulus": {"bar": "missed, with an error in a change of 31%, against a bar of 22% and 143% for predicting no change", "least_change_taken_as_resolved": "37%"}, "dielectric constant κ": {"bar": "missed, with an error in a change of 23%, against a bar of 15% and 40% for predicting no change", "least_change_taken_as_resolved": "27%"}, "mean bond length": {"bar": "missed, with an error in a change of 2.7% among films, against a bar of 2% and 22% for predicting no change", "least_change_taken_as_resolved": "4%"}, "mean coordination number": {"bar": "missed, with an error in a change of 13% (15% among films), against a bar of 10% and 69% for predicting no change", "least_change_taken_as_resolved": "17%"}}, "failed": {"refractive index": "an error in a change of 76%, against a bar of 3.5% and 18% for predicting no change"}}, "atoms_in_the_cell": {"C": 90, "H": 30}, "density_g_per_cm3": 2.711, "youngs_modulus_gpa": 517.017, "mean_coordination": 3.733, "mean_bond_length_angstrom": 1.512, "formation_energy_ev_per_atom": 0.37, "pressure_gpa": 16.582, "bulk_modulus_gpa": 290.239, "shear_modulus_gpa": 214.867, "hse06_gap_between_levels_at_gamma_ev": 0.386, "failures": ["It gave no response to a field. Its gap in r²SCAN is under 0.25 eV, which is too narrow for a finite field."], "structure_from_the_learned_potential": {"cubic_cell_side_angstrom": 8.796, "positions_angstrom": {"C": [[8.355, 2.206, 2.948], [5.293, 3.313, 4.876], [5.574, 6.445, 3.632], [7.483, 5.613, 5.406], [5.176, 0.08, 6.32], [7.009, 3.338, 0.845], [1.36, 7.994, 4.389], [2.95, 1.858, 8.147], [1.966, 1.765, 6.967], [6.81, 8.212, 0.823], [4.194, 0.163, 4.128], [8.604, 8.184, 6.821], [2.148, 6.431, 0.087], [7.371, 4.453, 4.341], [3.44, 2.443, 3.332], [4.438, 0.776, 1.659], [2.384, 5.705, 5.287], [2.45, 2.082, 0.816], [2.632, 5.261, 8.155], [3.216, 1.518, 2.022], [3.794, 5.894, 5.566], [0.442, 1.354, 3.647], [8.491, 0.638, 7.593], [4.848, 8.18, 5.246], [4.543, 7.122, 0.329], [0.496, 1.855, 7.179], [3.537, 1.515, 4.611], [6.891, 2.165, 3.132], [2.03, 7.69, 7.986], [7.354, 2.091, 5.584], [0.084, 2.734, 8.279], [7.179, 5.443, 2.054], [4.476, 3.573, 3.602], [6.72, 2.963, 4.51], [6.243, 0.463, 0.017], [0.579, 5.692, 3.596], [0.673, 0.016, 3.442], [1.783, 8.568, 5.547], [5.415, 4.098, 2.584], [6.46, 2.099, 6.852], [1.113, 6.312, 6.016], [3.313, 6.788, 1.03], [4.907, 4.915, 1.42], [6.386, 5.117, 3.266], [6.17, 4.061, 8.486], [5.008, 1.533, 6.666], [8.689, 5.519, 6.364], [5.108, 0.131, 2.873], [4.327, 2.379, 5.579], [4.738, 4.217, 0.083], [3.656, 5.548, 1.798], [0.039, 3.515, 2.603], [6.074, 6.335, 7.407], [0.271, 4.779, 0.643], [2.318, 4.12, 5.016], [5.743, 7.226, 1.258], [1.303, 6.513, 4.581], [0.983, 5.991, 0.983], [1.024, 1.97, 4.802], [4.165, 4.704, 6.418], [8.794, 8.33, 2.272], [0.914, 3.456, 4.936], [5.426, 7.43, 2.691], [6.627, 5.483, 8.523], [4.952, 0.873, 0.318], [5.061, 6.626, 5.085], [4.036, 5.176, 7.843], [6.11, 5.777, 5.987], [2.556, 3.079, 7.205], [2.993, 3.916, 3.604], [6.158, 2.914, 2.026], [0.712, 3.938, 8.522], [2.159, 1.205, 5.516], [6.572, 0.649, 3.074], [4.295, 1.451, 8.009], [1.273, 7.681, 6.676], [0.049, 4.286, 3.911], [1.5, 5.849, 2.445], [7.138, 1.283, 8.003], [6.141, 5.818, 1.085], [7.488, 0.178, 1.939], [3.336, 3.511, 6.071], [6.398, 3.583, 7.102], [7.749, 2.355, 0.078], [4.734, 6.478, 7.957], [2.714, 4.986, 2.567], [8.011, 4.292, 1.537], [0.038, 2.418, 5.841], [1.932, 4.165, 7.899], [5.532, 4.359, 6.062]], "H": [[1.063, 3.434, 2.271], [8.635, 7.293, 2.379], [0.149, 4.496, 6.504], [0.125, 0.395, 8.563], [7.408, 3.899, 6.892], [3.024, 7.613, 1.685], [7.602, 7.687, 0.287], [7.828, 1.111, 1.447], [5.364, 2.248, 1.687], [4.21, 3.294, 0.174], [7.759, 6.322, 2.163], [1.419, 1.756, 0.912], [2.525, 0.792, 2.47], [6.604, 7.263, 7.407], [6.91, 0.145, 3.977], [7.37, 1.068, 5.23], [3.355, 8.349, 3.793], [7.637, 6.51, 4.803], [0.642, 8.471, 1.398], [8.488, 6.265, 3.448], [1.894, 6.849, 2.609], [2.413, 3.159, 0.953], [1.735, 8.514, 8.628], [8.128, 8.196, 5.842], [8.428, 5.852, 7.339], [8.114, 7.438, 7.415], [5.619, 8.385, 7.155], [0.265, 6.786, 0.937], [7.706, 5.518, 8.547], [3.053, 7.925, 7.712]]}}, "structure_relaxed_by_dft": {"cubic_cell_side_angstrom": 8.796, "positions_angstrom": {"C": [[8.361, 2.213, 2.952], [5.295, 3.322, 4.88], [5.6, 6.45, 3.636], [7.486, 5.606, 5.413], [5.137, 0.073, 6.336], [7.011, 3.345, 0.845], [1.377, 7.999, 4.379], [2.948, 1.856, 8.148], [1.971, 1.765, 6.969], [6.822, 8.201, 0.817], [4.189, 0.166, 4.135], [8.61, 8.171, 6.82], [2.148, 6.436, 0.096], [7.37, 4.46, 4.338], [3.439, 2.429, 3.335], [4.411, 0.742, 1.661], [2.387, 5.695, 5.246], [2.448, 2.055, 0.817], [2.627, 5.274, 8.145], [3.2, 1.484, 2.027], [3.811, 5.867, 5.498], [0.448, 1.361, 3.649], [8.489, 0.634, 7.586], [4.824, 8.175, 5.25], [4.546, 7.143, 0.342], [0.499, 1.849, 7.178], [3.545, 1.516, 4.62], [6.896, 2.163, 3.139], [2.028, 7.696, 7.996], [7.352, 2.09, 5.583], [0.09, 2.724, 8.29], [7.183, 5.446, 2.051], [4.472, 3.565, 3.605], [6.726, 2.971, 4.513], [6.241, 0.436, 8.777], [0.57, 5.706, 3.604], [0.679, 0.029, 3.44], [1.794, 8.568, 5.546], [5.416, 4.095, 2.584], [6.46, 2.098, 6.847], [1.131, 6.311, 6.018], [3.318, 6.787, 1.048], [4.904, 4.919, 1.426], [6.39, 5.124, 3.262], [6.165, 4.068, 8.49], [5.015, 1.534, 6.669], [8.707, 5.517, 6.365], [5.104, 0.121, 2.883], [4.328, 2.385, 5.587], [4.728, 4.24, 0.08], [3.658, 5.557, 1.814], [0.047, 3.538, 2.619], [6.075, 6.348, 7.414], [0.274, 4.77, 0.65], [2.322, 4.123, 5.012], [5.751, 7.233, 1.264], [1.318, 6.515, 4.581], [0.984, 5.989, 0.986], [1.049, 1.972, 4.797], [4.158, 4.72, 6.41], [0.009, 8.339, 2.256], [0.914, 3.455, 4.946], [5.432, 7.426, 2.698], [6.633, 5.494, 8.525], [4.949, 0.853, 0.318], [5.066, 6.618, 5.066], [4.024, 5.223, 7.827], [6.109, 5.778, 5.993], [2.559, 3.078, 7.216], [2.999, 3.909, 3.607], [6.162, 2.911, 2.025], [0.72, 3.934, 8.535], [2.175, 1.21, 5.518], [6.567, 0.644, 3.083], [4.299, 1.448, 8.008], [1.279, 7.688, 6.676], [0.049, 4.299, 3.911], [1.494, 5.852, 2.445], [7.145, 1.29, 7.992], [6.138, 5.826, 1.088], [7.485, 0.179, 1.932], [3.336, 3.522, 6.08], [6.392, 3.585, 7.102], [7.747, 2.36, 0.067], [4.73, 6.52, 7.96], [2.715, 4.994, 2.577], [8.011, 4.295, 1.538], [0.044, 2.416, 5.836], [1.941, 4.164, 7.908], [5.528, 4.363, 6.067]], "H": [[1.07, 3.459, 2.265], [8.664, 7.302, 2.374], [0.189, 4.493, 6.486], [0.118, 0.389, 8.56], [7.403, 3.905, 6.888], [3.022, 7.621, 1.7], [7.609, 7.66, 0.295], [7.802, 1.102, 1.446], [5.38, 2.252, 1.681], [4.181, 3.322, 0.154], [7.762, 6.33, 2.141], [1.418, 1.713, 0.905], [2.488, 0.769, 2.487], [6.62, 7.271, 7.397], [6.898, 0.14, 3.992], [7.37, 1.065, 5.22], [3.331, 8.369, 3.798], [7.64, 6.511, 4.821], [0.655, 8.472, 1.381], [8.481, 6.274, 3.458], [1.879, 6.856, 2.6], [2.404, 3.131, 0.972], [1.714, 8.514, 8.64], [8.119, 8.177, 5.845], [8.433, 5.822, 7.346], [8.126, 7.424, 7.423], [5.571, 8.396, 7.191], [0.257, 6.776, 0.918], [7.705, 5.525, 8.54], [3.047, 7.951, 7.725]]}}, "run_times": ["melt and quenches on learned NEPs in LAMMPS, and an anneal on PET-MAD-S 1.6, 6 runs (120 atoms): 4,500 to 7,175 s each on 4 vCPUs (AMD EPYC, Intel Xeon).", "r²SCAN+rVV10 relaxation in VASP, 5 runs (120 atoms): 324 to 804 s each on 16 vCPUs (AMD EPYC, Intel Xeon).", "a step, with no result, 3 runs: 55 to 69 s each on 16 vCPUs (AMD EPYC).", "r²SCAN+rVV10 elastic constants in VASP, 5 runs (120 atoms): 614 to 943 s each on 16 vCPUs (AMD EPYC).", "HSE06 levels in VASP, 3 runs (120 atoms): 57 to 391 s each on 16 vCPUs (AMD EPYC, Intel Xeon).", "r²SCAN optical spectrum in VASP, 3 runs (120 atoms): 370 to 728 s each on 16 vCPUs (AMD EPYC)."]}